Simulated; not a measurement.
{"formula": "Ag5InSn2", "space_group": "I4/mmm", "property": "electric field gradients and quadrupole couplings", "method": {"name": "r²SCAN", "program": "dft", "known_error": "In our tests on 74 crystals, 83 quadrupole couplings of various elements lay typically 10% from the measured ones, and within 25% four times in five, though small ones can be far off."}, "notes": ["The gradients are for atoms at rest. Vzz is the tensor's principal value of largest size. A coupling is the size of eQVzz/h, for the isotope's tabulated quadrupole moment Q (Stone, IAEA, INDC(NDS)-0833, 2021). A site's number counts its element's sites in the structure's order.", "Spin–orbit coupling is left out, which can move the gradients at and beside In and Sn. In our tests it moved some heavy elements' by next to nothing, and Bi's in Bi₂Se₃ by over half.", "The remaining notes are on the crystal's structure and ground state.", "r²SCAN puts grey tin, the reference for Sn, about 0.1 eV per atom too far below white tin, the metal (against the real difference in Mehl et al., arXiv:2010.07168). So a metal's formation energy can be about 0.1 eV too high for each Sn atom, as our fit to measured intermetallics also finds, with a wide scatter. That changes its energy above the hull only where elemental Sn is a competing phase."], "caution": "Some of these results are doubtful; see the notes after them.", "values": {"sites": {"Ag1": {"Vzz_1e21_V_per_m2": null}, "Ag2": {"Vzz_1e21_V_per_m2": 1.55, "asymmetry": 0.51}, "In": {"Vzz_1e21_V_per_m2": -0.98, "asymmetry": 0.0, "Vzz_axis": "along c", "isotope": "115In", "quadrupole_coupling_size_MHz": 18.3, "highest_NQR_line_MHz": 3.05}, "Sn": {"Vzz_1e21_V_per_m2": -1.54, "asymmetry": 0.94}}}, "structure": {"cell": {"a": 6.091, "c": 8.57}, "sites": [["Ag", "2a", 0, 0, 0], ["Ag", "8f", 0.25, 0.25, 0.25], ["In", "2b", 0, 0, 0.5], ["Sn", "4c", 0, 0.5, 0]], "relaxed_in": "r²SCAN", "starting_structure": "a calculated one from the Alexandria database"}, "ground_state": {"method": "r²SCAN", "program": "dft", "energy_above_hull_meV_per_atom": 99, "magnetic_order": "none"}, "notes_on_the_results": {"notes": ["In 10²¹ V/m², Vzz comes out as −0.25 (asymmetry 0.00) at Ag1. That isn't given as a value, since it changes much with the k-points.", "At In, a coarser mesh of k-points changes the gradient by 10%.", "By Löwdin's projections, In's p orbital along the axis of Vzz holds 0.94 electrons, and the two across it 0.73 each on average. These counts move charge from anions to cations, so they compare only between sites with like neighbours, and to about 0.03 electron. In our tests such counts followed large changes of a gradient, but not always those of about 10%.", "At Ag2 and Sn, a coarser mesh of k-points may change the gradient by up to a quarter, or by 0.04 × 10²¹ V/m² where it is small.", "Where the asymmetry is near 1, Vzz's sign and axis say little."]}, "run_times": {"this_property": ["r²SCAN single point with electric field gradients (8 atoms, 14×14×14 k-mesh): 17 s on 16 vCPUs (AMD EPYC).", "r²SCAN single point with electric field gradients (8 atoms, 1,152 k-points): 20 s on 4 vCPUs (AMD EPYC).", "r²SCAN single point (8 atoms, 8×8×8 k-mesh): 20 s on 4 vCPUs (AMD EPYC).", "Together these used 7.2 vCPU-minutes."]}}